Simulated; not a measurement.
{"material": "amorphous SiO₂/largely crystalline HfO₂ with an oxide layer of 75% Ti and 25% Ge", "family": "dipole layers between amorphous silica and largely crystalline hafnia", "design": {"dopant": "Ti", "codopant": "Ge", "share": 25}, "added_cations_1e14_per_cm2": {"Ge": 1.81, "Ti": 5.44}, "method": "Learned potentials made this structure. NEP89 quenched the two films, and PET-MAD relaxed them, and then, with every mass set to 25 u, melted the middle of the stack at 5000 K, held it at 3200 K for 4.5 ps, cooled it to 1400 K in 9 ps and then to 100 K, and relaxed it. r²SCAN at 500 eV (PAW, Γ point, dipole correction) then relaxed it for up to 12 steps, towards 0.12 eV/Å. Atoms tagged 0 stayed where the potentials put them, and those tagged 2 moved as one body. The undoped stacks' and crystalline oxides' values were calculated beforehand in the DFT code, with the same PAW files. A threshold shift is the vacuum step of a blank, which is the same stack with a layer of HfO₂, less this stack's.", "check_against_measurements": "This method missed its check: for six elements, differences between mean shifts were 0.32 V off, where 0.25 was allowed and predicting no change gives 0.44. That supports a large change's direction, and not its size. The other quantities are unchecked. No measured shift was compared for Ge. Measured with Ti alone, in other stacks: about +0.25 V for 1 nm of its oxide (Maeng et al., Applied Physics Letters 96, 082905, 2010).", "limits": "There is no silicon channel, gate metal or fixed charge, and the layer was put at the interface by hand. The potentials have no explicit long-range electrostatics. PET-MAD's energies favour large dipoles more than r²SCAN's do, so it probably exaggerates differences between layers. The slab's free faces can set its gap. The melt's height is fixed by an assumed volume for each oxide, which the added thickness mostly repeats.", "note": "This is one small glass. Its step scatters from glass to glass by 0.6 to 1.2 V, depending on the layer, so only the mean of many is a prediction. A state's shares are as the DFT code divides it among the atoms, and another division would give other shares.", "zero_of_the_shifts": "The blank only adds HfO₂ to HfO₂, which should shift nothing, yet its vacuum step lies 0.26 ± 0.05 V from that of the stack with no layer, for an unknown cause. So the zero of these shifts is unsure by about that much, and those from the blank were mostly more negative than the measured ones. This layer's mean shift is negative from the blank and positive from the stack with no layer, so the calculation doesn't show which way it moves a threshold.", "threshold_shift_of_all_cells_V": {"mean": -0.078, "standard_error": 0.054, "cells": 124, "mean_from_the_stack_with_no_layer": 0.187}, "r2SCAN": {"vacuum_step_hafnia_less_silica_eV": -1.081, "slab_gap_eV": 3.299, "highest_filled_state_shares": {"O": 0.96, "Si": 0.0, "Hf": 0.04, "Ti": 0.0, "Ge": 0.0}, "lowest_empty_state_shares": {"O": 0.23, "Si": 0.0, "Hf": 0.04, "Ti": 0.73, "Ge": 0.0}, "threshold_shift_V": 0.065, "largest_force_left_eV_per_angstrom": 0.103, "dopants": {"Ge": {"effective_coordination_number": 4.14, "oxygen_bond_angstrom": 1.766, "share_of_its_oxygens_on_Si": 0.22, "share_of_its_oxygens_on_Hf": 0.78}, "Ti": {"effective_coordination_number": 4.34, "oxygen_bond_angstrom": 1.865, "share_of_its_oxygens_on_Si": 0.23, "share_of_its_oxygens_on_Hf": 0.73}}, "Si_O_Si_bridges": 42, "oxygens_on_one_Si": 12, "O_O_bonds": 0}, "structure_from_the_learned_potentials": {"cell_angstrom": [10.5, 10.5, 29.0], "elements": "O Si O O O Si Si Si Si O O Si O O O O Si O O O O O O Si O Si O O O O O Si O O O O Si O O Si O O Si O Si Si O O O Si Si Si Si O Si Si O Si O O O Si Si O O O O O O O O O O Hf O O O Hf Hf Hf O O O Hf O O O O Hf Hf Hf Hf O Hf Hf O O O O O Hf Hf O O O Hf Hf Hf O O O O O O O Hf O O O O O O O Hf O O Hf Hf Hf O O Hf O O O O Hf O O O O O O Hf O O O O Ti O O O Ge O O O O Ti Ti Ti Ti O O O Ti O O Ge", "tags": "100111011111110000011000110101110111101010111000010100011101000001110001222211122121211111112122112221212221222211121112211212122111221122112212111111111111111111111111", "positions_angstrom": [[2.351, 0.797, 14.142], [4.524, 10.298, 5.825], [1.972, 4.996, 6.371], [2.898, 10.225, 9.672], [7.412, 4.747, 10.811], [1.01, 1.781, 14.236], [3.104, 3.962, 6.942], [2.575, 5.424, 13.537], [5.522, 9.344, 11.467], [10.314, 0.752, 14.63], [8.854, 9.175, 14.323], [3.087, 0.451, 12.687], [1.876, 10.143, 11.964], [9.894, 4.09, 11.084], [4.598, 0.019, 7.463], [3.506, 0.895, 5.162], [0.924, 6.164, 6.836], [7.426, 4.479, 6.218], [9.435, 8.549, 8.535], [1.221, 5.127, 12.703], [6.947, 10.057, 11.67], [1.912, 10.171, 6.767], [0.801, 6.593, 8.406], [9.848, 1.529, 6.17], [2.273, 1.478, 19.966], [5.403, 8.624, 16.0], [3.828, 8.836, 5.601], [7.175, 2.106, 10.925], [4.62, 3.964, 6.274], [0.683, 2.548, 12.843], [4.674, 6.102, 9.968], [10.344, 7.504, 9.358], [3.237, 8.404, 8.12], [4.981, 3.605, 10.524], [5.232, 7.273, 15.126], [3.067, 7.924, 11.005], [2.113, 9.191, 10.677], [7.57, 10.186, 7.419], [9.365, 6.472, 10.136], [2.565, 8.672, 6.645], [9.256, 0.65, 11.996], [9.697, 3.078, 6.576], [6.456, 3.517, 11.254], [4.422, 10.026, 12.467], [4.25, 6.878, 11.329], [2.15, 1.126, 6.045], [9.974, 0.565, 7.483], [9.91, 5.659, 6.453], [6.497, 2.114, 6.806], [4.726, 4.633, 9.293], [7.138, 0.727, 6.235], [7.937, 0.697, 11.06], [8.919, 4.444, 6.924], [8.658, 4.427, 8.543], [4.135, 9.626, 8.748], [8.866, 4.917, 10.106], [5.313, 9.421, 9.823], [0.015, 4.027, 12.601], [6.092, 4.233, 8.421], [0.712, 8.504, 10.284], [2.488, 2.455, 6.941], [8.942, 10.105, 8.301], [6.124, 3.7, 6.877], [1.508, 7.546, 6.162], [8.492, 1.073, 5.39], [5.526, 7.763, 11.818], [8.568, 0.315, 9.658], [10.086, 6.403, 15.664], [3.309, 4.565, 8.407], [6.03, 0.002, 5.289], [0.724, 1.404, 5.312], [2.351, 6.392, 14.796], [3.621, 2.709, 22.02], [5.371, 3.826, 22.301], [0.124, 5.236, 21.819], [5.364, 5.197, 23.77], [3.709, 6.276, 19.166], [8.76, 2.396, 17.9], [7.093, 8.465, 18.945], [7.124, 1.243, 23.411], [7.121, 10.486, 21.829], [7.06, 2.894, 18.97], [1.87, 10.447, 23.783], [2.819, 3.38, 16.396], [7.118, 7.96, 22.012], [6.925, 10.481, 18.785], [7.529, 1.246, 14.005], [1.724, 8.698, 20.201], [6.533, 1.108, 15.701], [7.245, 4.994, 19.733], [10.35, 8.333, 19.251], [1.386, 6.791, 16.477], [3.609, 5.237, 21.82], [9.468, 9.536, 16.166], [8.874, 3.825, 22.304], [8.867, 5.199, 23.771], [5.161, 1.477, 20.118], [6.332, 5.22, 17.952], [8.876, 10.447, 23.781], [5.371, 10.448, 23.784], [5.368, 9.078, 22.311], [3.544, 8.214, 19.447], [3.618, 10.485, 21.827], [0.875, 8.897, 16.022], [0.123, 2.71, 22.022], [3.614, 6.488, 23.405], [1.871, 3.827, 22.308], [0.313, 4.58, 18.904], [0.122, 10.487, 21.823], [0.117, 7.961, 22.015], [5.375, 2.39, 23.831], [1.863, 7.64, 23.834], [2.639, 1.478, 17.127], [5.413, 8.619, 20.162], [5.319, 4.304, 20.285], [3.622, 1.24, 23.411], [3.82, 3.44, 18.422], [0.352, 6.564, 18.478], [8.841, 9.095, 20.236], [1.874, 2.389, 23.838], [5.369, 7.637, 23.833], [4.098, 9.552, 15.796], [3.731, 5.876, 12.484], [7.116, 6.49, 23.4], [8.859, 8.446, 17.684], [7.114, 5.236, 21.815], [2.49, 9.958, 16.808], [8.869, 9.078, 22.307], [0.123, 1.238, 23.411], [9.088, 4.21, 20.031], [9.45, 4.288, 13.806], [0.369, 0.98, 19.845], [7.125, 2.711, 22.017], [8.864, 7.64, 23.832], [7.928, 6.774, 19.527], [1.945, 4.252, 20.129], [1.867, 9.078, 22.308], [3.616, 7.96, 22.021], [1.156, 2.845, 15.414], [5.223, 1.618, 17.325], [1.868, 5.198, 23.781], [8.872, 2.39, 23.838], [0.422, 10.109, 18.374], [0.117, 6.492, 23.405], [1.74, 4.831, 17.22], [3.63, 10.069, 18.53], [8.625, 0.804, 16.698], [2.616, 8.009, 17.584], [4.506, 2.938, 13.401], [7.222, 2.948, 16.415], [5.738, 7.834, 17.451], [4.908, 1.855, 14.696], [8.902, 0.27, 13.637], [9.402, 4.254, 17.232], [7.373, 5.645, 15.458], [6.666, 9.609, 15.831], [3.17, 4.021, 14.189], [9.059, 4.991, 15.489], [5.823, 5.941, 16.27], [3.743, 1.395, 18.93], [5.774, 3.328, 17.545], [3.591, 1.914, 12.2], [6.074, 3.635, 12.818], [8.878, 1.425, 19.819], [6.942, 1.114, 20.095], [0.241, 2.536, 18.523], [4.757, 4.384, 16.179], [3.651, 4.696, 19.791]]}, "structure_after_r2SCAN": {"cell_angstrom": [10.5, 10.5, 29.0], "elements": "O Si O O O Si Si Si Si O O Si O O O O Si O O O O O O Si O Si O O O O O Si O O O O Si O O Si O O Si O Si Si O O O Si Si Si Si O Si Si O Si O O O Si Si O O O O O O O O O O Hf O O O Hf Hf Hf O O O Hf O O O O Hf Hf Hf Hf O Hf Hf O O O O O Hf Hf O O O Hf Hf Hf O O O O O O O Hf O O O O O O O Hf O O Hf Hf Hf O O Hf O O O O Hf O O O O O O Hf O O O O Ti O O O Ge O O O O Ti Ti Ti Ti O O O Ti O O Ge", "tags": "100111011111110000011000110101110111101010111000010100011101000001110001222211122121211111112122112221212221222211121112211212122111221122112212111111111111111111111111", "positions_angstrom": [[2.406, 0.801, 14.156], [4.524, 10.298, 5.825], [1.972, 4.996, 6.371], [2.9, 10.211, 9.68], [7.426, 4.727, 10.805], [1.078, 1.809, 14.251], [3.104, 3.962, 6.942], [2.659, 5.428, 13.571], [5.555, 9.332, 11.459], [10.363, 0.803, 14.64], [8.946, 9.189, 14.349], [3.127, 0.427, 12.702], [1.913, 10.114, 11.992], [9.927, 4.128, 11.114], [4.598, 0.019, 7.463], [3.506, 0.895, 5.162], [0.924, 6.164, 6.836], [7.426, 4.479, 6.218], [9.435, 8.549, 8.535], [1.307, 5.138, 12.725], [6.976, 10.047, 11.67], [1.912, 10.171, 6.767], [0.801, 6.593, 8.406], [9.848, 1.529, 6.17], [2.395, 1.526, 20.034], [5.52, 8.662, 16.056], [3.828, 8.836, 5.601], [7.2, 2.09, 10.913], [4.62, 3.964, 6.274], [0.743, 2.572, 12.856], [4.693, 6.078, 9.979], [10.346, 7.505, 9.36], [3.237, 8.404, 8.12], [4.996, 3.571, 10.511], [5.348, 7.317, 15.173], [3.1, 7.91, 11.014], [2.133, 9.169, 10.694], [7.57, 10.186, 7.419], [9.361, 6.474, 10.128], [2.565, 8.672, 6.645], [9.28, 0.647, 12.019], [9.697, 3.078, 6.576], [6.472, 3.494, 11.244], [4.459, 9.999, 12.475], [4.289, 6.869, 11.334], [2.15, 1.126, 6.045], [9.974, 0.565, 7.483], [9.91, 5.659, 6.453], [6.497, 2.114, 6.806], [4.728, 4.615, 9.295], [7.138, 0.727, 6.235], [7.969, 0.685, 11.072], [8.919, 4.444, 6.924], [8.658, 4.427, 8.543], [4.135, 9.626, 8.748], [8.881, 4.916, 10.113], [5.316, 9.427, 9.819], [0.086, 4.056, 12.619], [6.092, 4.233, 8.421], [0.736, 8.481, 10.29], [2.488, 2.455, 6.941], [8.942, 10.105, 8.301], [6.124, 3.7, 6.877], [1.508, 7.546, 6.162], [8.492, 1.073, 5.39], [5.575, 7.75, 11.794], [8.598, 0.306, 9.669], [10.188, 6.468, 15.703], [3.309, 4.565, 8.407], [6.03, 0.002, 5.289], [0.724, 1.404, 5.312], [2.438, 6.409, 14.821], [3.769, 2.711, 22.053], [5.519, 3.828, 22.334], [0.273, 5.238, 21.852], [5.513, 5.199, 23.803], [3.844, 6.317, 19.212], [8.888, 2.444, 17.919], [7.235, 8.496, 18.979], [7.272, 1.245, 23.444], [7.27, 10.488, 21.862], [7.192, 2.932, 18.997], [2.018, 10.449, 23.816], [2.929, 3.406, 16.424], [7.267, 7.962, 22.045], [7.067, 10.513, 18.84], [7.581, 1.253, 14.05], [1.876, 8.711, 20.237], [6.618, 1.139, 15.766], [7.38, 5.024, 19.767], [10.51, 8.384, 19.278], [1.496, 6.828, 16.513], [3.758, 5.239, 21.853], [9.566, 9.569, 16.189], [9.023, 3.827, 22.337], [9.016, 5.202, 23.804], [5.3, 1.526, 20.143], [6.463, 5.249, 17.978], [9.025, 10.449, 23.814], [5.52, 10.45, 23.817], [5.517, 9.08, 22.344], [3.691, 8.258, 19.471], [3.766, 10.487, 21.86], [0.978, 8.942, 16.08], [0.272, 2.712, 22.055], [3.763, 6.49, 23.438], [2.02, 3.829, 22.341], [0.448, 4.618, 18.939], [0.271, 10.49, 21.856], [0.266, 7.964, 22.048], [5.523, 2.392, 23.864], [2.012, 7.642, 23.868], [2.749, 1.516, 17.176], [5.561, 8.645, 20.196], [5.457, 4.334, 20.311], [3.771, 1.242, 23.444], [3.933, 3.477, 18.456], [0.462, 6.604, 18.498], [8.994, 9.11, 20.267], [2.022, 2.392, 23.871], [5.518, 7.64, 23.866], [4.223, 9.601, 15.852], [3.804, 5.872, 12.507], [7.265, 6.492, 23.433], [8.998, 8.496, 17.729], [7.262, 5.238, 21.848], [2.6, 10.002, 16.859], [9.018, 9.08, 22.34], [0.272, 1.241, 23.444], [9.225, 4.244, 20.052], [9.551, 4.322, 13.847], [0.495, 1.043, 19.895], [7.274, 2.713, 22.05], [9.013, 7.642, 23.865], [8.041, 6.807, 19.583], [2.076, 4.294, 20.16], [2.015, 9.08, 22.341], [3.765, 7.963, 22.054], [1.267, 2.853, 15.442], [5.333, 1.661, 17.374], [2.016, 5.2, 23.814], [9.021, 2.392, 23.871], [0.584, 10.173, 18.435], [0.266, 6.494, 23.438], [1.858, 4.866, 17.24], [3.752, 10.116, 18.572], [8.731, 0.836, 16.748], [2.739, 8.04, 17.612], [4.561, 2.904, 13.434], [7.315, 2.971, 16.452], [5.849, 7.868, 17.501], [4.971, 1.85, 14.753], [8.951, 0.284, 13.666], [9.511, 4.304, 17.256], [7.485, 5.689, 15.484], [6.794, 9.635, 15.904], [3.25, 4.029, 14.23], [9.174, 5.053, 15.522], [5.934, 5.971, 16.299], [3.856, 1.438, 18.991], [5.885, 3.375, 17.602], [3.649, 1.888, 12.221], [6.109, 3.605, 12.811], [9.006, 1.469, 19.836], [7.087, 1.155, 20.139], [0.371, 2.586, 18.558], [4.874, 4.414, 16.208], [3.784, 4.736, 19.837]]}, "run_times": ["melt and quench of 2 cells with the learned potential PET-MAD, 64 runs (168 atoms): 2,078 to 5,121 s each on 4 vCPUs (AMD EPYC, Intel Xeon).", "r²SCAN relaxation, 128 runs (168 atoms): 101 to 669 s each on 16 vCPUs (AMD EPYC, Intel Xeon).", "HSE06 single point, 4 runs (168 atoms): 376 to 597 s each on 16 vCPUs (AMD EPYC)."]}